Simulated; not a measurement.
{"property": "the formation energy of a kink in a step, from a kinked vicinal face", "crystal": "fcc Al", "terrace": "(111)", "step": "the B step (close-packed, with a triangular microfacet)", "kinked_faces": "(13 15 7)", "series": ["Kinks in the B step (close-packed, with a triangular microfacet) on Al(111), by the kinks' spacing", "Kinks every 3.5 periods in the B step (close-packed, with a triangular microfacet) between the (111) terraces of fcc crystals, by the crystal"], "method": "Plane-wave PAW DFT in VASP 6.6.1, in r²SCAN+rVV10, PBEsol, RPBE and LDA, with the dataset Al (made for PBE), a cutoff of 400 eV and 0.6 eV of first-order Methfessel–Paxton smearing, from which the energies are extrapolated to none. In rVV10, b is 11.95. PBEsol relaxed the atoms, keeping their symmetry, until no force passed 0.009 eV/Å, with rough real-space projectors and at least 31 k-points in the whole zone. Each method's energy is a single point on that structure, stretched to the method's own bulk lattice, on at least 88 k-points in PBEsol and as dense a mesh in the others. Each slab's energy includes a small correction for the truncation of its Ewald sum. The runs have no spin. There is no spin–orbit, zero-point or thermal term. No reconstruction was tried, though some real faces and edges have one.", "definitions": "At a kink a step moves sideways by one row of atoms. Its energy is that of a vicinal face with regularly kinked steps, less that of its terraces, from flat slabs, and less that of the same length of straight step, from a vicinal face with nearly the same terraces' width and thickness. It includes the kinks' interaction at this spacing. The distance between thermal kinks is an estimate for independent single kinks with no vibrational entropy: a × (1 + exp(ε/kT)/2), where a is the spacing of the edge's atoms and ε is the kink's energy. Each slab was cut from the bulk crystal with a centre of inversion, so that its two faces are alike, and no atom is held. Lengths are in Å, and atoms are listed from the outermost in. Neighbours are those within 3.41 Å as cut. An atom's move and the mean change in its distances to them are from the slab as cut.", "kink_energy_meV": {"r²SCAN+rVV10": 80, "PBEsol": 72, "RPBE": 51, "LDA": 66}, "changes_in_PBEsol's_kink_energy_in_numerical_checks": {"slabs about 18 Å thick in place of 24": "+4 meV (5%)", "a k-mesh about 1.25 times as coarse each way": "+5 meV (6%)"}, "mean_distance_between_thermal_kinks_nm": {"25 °C": {"r²SCAN+rVV10": 3.5, "PBEsol": 2.6, "RPBE": 1.3, "LDA": 2.2}, "200 °C": {"r²SCAN+rVV10": 1.3, "PBEsol": 1.1, "RPBE": 0.78, "LDA": 1.0}, "400 °C": {"r²SCAN+rVV10": 0.85, "PBEsol": 0.77, "RPBE": 0.62, "LDA": 0.73}}, "straight_step's_energy_at_this_thickness_meV_per_period": {"r²SCAN+rVV10": 264, "PBEsol": 254, "RPBE": 211, "LDA": 248}, "in_PBEsol": {"kinked_slabs": [{"kinks'_spacing_ang": 9.9, "terraces'_mean_width_ang": 8.2, "missing_neighbours_per_kink_beyond_the_straight_step's": 1.0, "fall_in_the_kink's_energy_by_relaxation_meV": 33, "face": "(13 15 7)", "atoms": {"Al": 121}, "thickness_in_the_terrace's_layers": 10.4, "cell_ang": [[10.239, 0.0, 0.0], [1.969, 8.289, 0.0], [0.0, 0.0, 34.9]], "upper_face's_atoms_that_lack_neighbours": ["Al at 11.06 6.00 28.80; 6 neighbours; moved by +0.03 -0.13 -0.10; bonds -2.5%", "Al at 3.52 5.38 28.59; 7 neighbours; moved by -0.02 -0.10 -0.11; bonds -1.8%", "Al at 6.26 4.76 28.43; 7 neighbours; moved by -0.04 -0.07 -0.08; bonds -1.4%", "Al at 9.03 4.20 28.32; 8 neighbours; moved by -0.03 +0.03 -0.01; bonds -0.2%", "Al at 1.57 3.46 28.07; 9 neighbours; moved by +0.00 -0.06 -0.07; bonds -1.0%", "Al at 4.31 2.82 27.90; 9 neighbours; moved by -0.02 -0.05 -0.05; bonds -1.0%", "Al at 7.07 2.19 27.75; 9 neighbours; moved by -0.02 -0.01 +0.00; bonds -0.5%", "Al at 9.82 1.59 27.60; 9 neighbours; moved by -0.02 +0.04 +0.04; bonds -0.2%", "Al at 2.36 0.90 27.39; 9 neighbours; moved by +0.00 +0.00 +0.02; bonds -0.6%", "Al at 5.12 0.26 27.21; 9 neighbours; moved by +0.00 +0.02 +0.03; bonds -0.7%", "Al at 9.84 7.89 27.16; 10 neighbours; moved by +0.00 +0.01 +0.17; bonds +0.8%", "Al at 2.38 7.28 26.87; 11 neighbours; moved by +0.02 +0.06 +0.07; bonds +0.2%", "Al at 5.14 6.62 26.68; 11 neighbours; moved by +0.02 +0.06 +0.07; bonds +0.1%", "Al at 7.89 5.98 26.49; 11 neighbours; moved by +0.01 +0.07 +0.07; bonds +0.2%"]}], "straight_slab": {"terraces'_width_ang": 8.2, "face": "(221)", "atoms": {"Al": 35}, "thickness_in_the_terrace's_layers": 10.5, "cell_ang": [[2.84, 0.0, 0.0], [0.0, 8.519, 0.0], [0.0, 0.0, 34.8]], "upper_face's_atoms_that_lack_neighbours": ["Al at 1.42 6.06 28.69; 7 neighbours; moved by +0.00 -0.09 -0.09; bonds -1.2%", "Al at 0.00 3.74 28.08; 9 neighbours; moved by +0.00 -0.05 -0.03; bonds -0.7%", "Al at 1.42 1.43 27.46; 9 neighbours; moved by +0.00 +0.01 +0.02; bonds -0.6%", "Al at 0.00 7.63 26.85; 11 neighbours; moved by +0.00 +0.06 +0.08; bonds +0.2%"]}}, "bulk_lattices_ang": {"r²SCAN+rVV10": {"a": 3.983}, "PBEsol": {"a": 4.016}, "RPBE": {"a": 4.061}, "LDA": {"a": 3.99}}, "run_times": ["r²SCAN+rVV10 fit of a bulk lattice, in VASP (1 atoms): 88 s on 16 vCPUs (AMD EPYC).", "PBEsol fit of a bulk lattice, in VASP (1 atoms): 15 s on 16 vCPUs (AMD EPYC).", "RPBE fit of a bulk lattice, in VASP (1 atoms): 16 s on 16 vCPUs (Intel Xeon).", "LDA fit of a bulk lattice, in VASP (1 atoms): 16 s on 16 vCPUs (AMD EPYC).", "PBEsol relaxation of a slab, in VASP, 3 runs (35 to 121 atoms): 316 to 1,734 s each on 32 vCPUs (AMD EPYC, Intel Xeon).", "r²SCAN+rVV10 single point of a slab, in VASP, 2 runs (35 to 121 atoms): 1,075 to 10,247 s each on 32 vCPUs (Intel Xeon).", "PBEsol relaxation of a slab, in VASP, 10 runs (3 to 26 atoms): 23 to 192 s each on 16 vCPUs (AMD EPYC, Intel Xeon).", "r²SCAN+rVV10 single point of a slab, in VASP, 9 runs (3 to 11 atoms): 67 to 371 s each on 16 vCPUs (AMD EPYC, Intel Xeon).", "PBEsol single point of a slab, in VASP, 5 runs (35 to 121 atoms): 228 to 10,366 s each on 32 vCPUs (AMD EPYC, Intel Xeon).", "PBEsol single point of a slab, in VASP, 10 runs (3 to 26 atoms): 31 to 331 s each on 16 vCPUs (AMD EPYC, Intel Xeon).", "RPBE single point of a slab, in VASP, 2 runs (35 to 121 atoms): 369 to 6,040 s each on 32 vCPUs (AMD EPYC, Intel Xeon).", "RPBE single point of a slab, in VASP, 9 runs (3 to 11 atoms): 23 to 166 s each on 16 vCPUs (AMD EPYC, Intel Xeon).", "LDA single point of a slab, in VASP, 2 runs (35 to 121 atoms): 280 to 5,819 s each on 32 vCPUs (AMD EPYC).", "LDA single point of a slab, in VASP, 9 runs (3 to 11 atoms): 11 to 164 s each on 16 vCPUs (AMD EPYC, Intel Xeon)."]}